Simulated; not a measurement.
{"formula": "Ba8P5H", "space_group": "I-4", "property": "effective masses", "method": {"name": "r²SCAN+rVV10 without spin–orbit coupling or phonons, as the bare bands' conductivity masses, averaged over each edge's carriers at 300 K", "program": "The DFT code and BoltzTraP2 26.3.1", "known_error": "In our tests against HSE06 with spin–orbit coupling, r²SCAN's mean masses were 8% off for the electrons of 12 semiconductors and 13% off for the holes of nine, which were mostly too light."}, "notes": ["A carrier's mass is the harmonic mean over directions.", "The distance to the next band is the least at one k-point, among the states within 0.1 eV of the edge.", "Coordinates of k are in the reciprocal axes of the conventional cell.", "The remaining notes are on the crystal's structure and ground state.", "The gap in r²SCAN+rVV10 is typically 20 to 30% too narrow, by our tests."], "structure": {"cell": {"a": 9.679, "c": 9.707}, "sites": [["Ba", "8g", 0.0679, 0.3132, 0.9336], ["Ba", "8g", 0.0727, 0.1783, 0.3065], ["P", "2a", 0, 0, 0], ["P", "8g", 0.1279, 0.2461, 0.6234], ["H", "2c", 0, 0.5, 0.25]], "relaxed_in": "r²SCAN+rVV10", "starting_structure": "a calculated one, made by putting other elements into a structure from the Materials Project or the Crystallography Open Database and relaxing it with the learned potential PET-OMat"}, "values": {"electron_mass_mₑ": 1.5, "electron_masses_by_direction_mₑ": {"in the ab plane": 1.4, "along c": 1.8}, "electron_density_of_states_mass_mₑ": 1.9, "effective_density_of_conduction_states_at_300_K_per_cm3": 6.6e+19, "conduction_bottom_at": "near k = (0, 0, 0.11)", "distance_to_the_next_conduction_band_eV": 0.01, "hole_mass_mₑ": 1.8, "hole_masses_by_direction_mₑ": {"in the ab plane": 1.9, "along c": 1.6}, "hole_density_of_states_mass_mₑ": 4.1, "effective_density_of_valence_states_at_300_K_per_cm3": 2.1e+20, "valence_top_at": "near k = (0.03, 0.11, 0)", "distance_to_the_next_valence_band_eV": 0.0}, "ground_state": {"method": "r²SCAN+rVV10", "program": "dft", "energy_above_hull_meV_per_atom": 7, "magnetic_order": "none"}, "run_times": {"this_property": ["r²SCAN+rVV10 single point with band energies, 6 runs (14 atoms, 3×3×3 k-mesh): from 8 s (bands at 20 k-points) to 36 s (bands at 320 k-points) on 16 vCPUs, summing to 2.2 min.", "r²SCAN+rVV10 single point with band energies (14 atoms, 3×3×3 k-mesh, bands at 2 k-points): 13 s on 4 vCPUs (AMD EPYC).", "BoltzTraP2, band interpolation and Boltzmann transport (14 atoms, 10 bands, 556 irreducible k-points): 16 s on 4 vCPUs (AMD EPYC).", "Together these used 37 vCPU-minutes."]}}